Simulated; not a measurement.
{"formula": "CuScOS", "space_group": "R-3m", "property": "refractive index and optical absorption", "method": {"name": "r²SCAN by independent particles, moved to HSE06's gap, without excitons, local fields, phonons or spin–orbit coupling", "program": "dft", "known_error": "In our tests on 54 crystals with direct gaps over 1.2 eV, it missed the refractive index measured below the gap by 3% on average, while Abbe numbers were about a quarter too high, and absorption near the edge was often only half the measured."}, "notes": ["The onsets share the error of HSE06's gap. In our tests on 80 compounds of Cu or Ag, HSE06 missed the measured gap by 0.35 eV on average, and was usually too narrow.", "The remaining notes are on the crystal's structure and ground state.", "r²SCAN puts Cu's and Ag's filled d levels too high, so such a compound's gap is typically 0.6 to 1.1 eV too narrow, and can close."], "structure": {"cell": {"a": 3.626, "c": 28.661}, "sites": [["Cu", "6c", 0, 0, 0.1919], ["Sc", "6c", 0, 0, 0.3786], ["O", "6c", 0, 0, 0.3056], ["S", "6c", 0, 0, 0.1074]], "relaxed_in": "r²SCAN", "starting_structure": "a calculated one from the Alexandria database"}, "values": {"refractive_index_at_long_wavelengths": 2.66, "electronic_permittivity": 7.09, "refractive_index_at_589_nm": 2.88, "refractive_index_at_589_nm_by_polarisation": {"across c": 2.82, "along c": 3.0}, "birefringence_at_long_wavelengths": 0.154, "birefringence_at_589_nm": 0.185, "abbe_number": null, "onset_of_direct_absorption_at_1_per_μm_eV": 2.83, "onset_above_band_gap_eV": 0.53, "onset_of_direct_absorption_at_10_per_μm_eV": 2.99, "direct_absorption_at_589_nm_per_μm": 0, "efficiency_of_an_ideal_solar_cell_0.5_μm_thick_by_direct_absorption_percent": 6.0}, "ground_state": {"method": "r²SCAN", "program": "dft", "energy_above_hull_meV_per_atom": 50, "magnetic_order": "none"}, "notes_on_the_results": {"notes": ["Every transition is moved up by 0.73 eV, which makes the least direct gap 2.66 eV, as in HSE06. The band gap in HSE06 is 2.30 eV, and without phonons nothing is absorbed between the two.", "The transition across r²SCAN's least direct gap, at Γ, is weak: its Kane energy 2|p|²/m is 0.07 eV, as a mean over polarisations (0.11 across c and 0.00 along c). That is summed over the 4 transitions within about 0.03 eV of the lowest. The first transition at that point whose mean Kane energy is 1 eV or more lies 0.27 eV higher.", "The polarisations' onsets lie close together: their spread, from where one reaches 1 per μm to where all do, is 0.01 eV.", "Up to 10 eV, the mean ε₂, smoothed by 0.1 eV, has peaks of 7.8 at 4.3 eV, 8.4 at 5.1 eV and 10 at 8.5 eV.", "The mean index rises by 0.2369 from 656 to 486 nm, for an Abbe number of 8.0, which doesn't count, since the crystal absorbs at or near those wavelengths.", "Sunlight (AM1.5G) offers 9.0 mA/cm² above the band gap of 2.30 eV, of which a film 500 nm thick on a mirror, with no reflection at its front, absorbs 3.3 by direct transitions. With only the radiative loss of a perfect absorber with that gap, a film's efficiency would be 6.0%. With so indirect a gap a real film also absorbs with a phonon's help, as silicon does, and could be far more efficient."]}, "run_times": {"this_property": ["HSE06 single point with band energies (8 atoms, 169 k-points, bands at 5 k-points): 21 s on 16 vCPUs (AMD EPYC).", "r²SCAN single point with independent-particle optics (8 atoms, 169 k-points, 77 bands, k·p interpolation between the k-points): 33 s on 4 vCPUs (AMD EPYC).", "r²SCAN single point with independent-particle optics (8 atoms, 169 k-points, 1 k-point for the optics, 22 empty bands): 9 s on 4 vCPUs (AMD EPYC).", "Together these used 8.4 vCPU-minutes."]}}